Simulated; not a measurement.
{"formula": "Sr3Fe2TeO9", "space_group": "P-3m1", "property": "magnetic ground state among collinear orders", "method": {"name": "r²SCAN+U (U = 2.5 eV on Fe)", "program": "dft", "known_error": "On oxides and halides with a U in our tests, it told rightly whether a magnet has a net moment or is an antiferromagnet in 158 of 184, missed measured ordered moments by 0.3 μB on average, and gave an order to 10 of 11 that really have none. Its competing phases and elements may have used one too. Put on one zero, their energies agreed within 0.13 meV per atom in nine of ten, but about one magnetic run in fifty ended in another state."}, "notes": ["The moments are spins alone, and a site's is that within a sphere whose radius is about 0.4 of its atom's shortest bond.", "A label such as O2 counts that element's sites, in the structure's order.", "The values with spin–orbit coupling rest on a further run, with no atom moved and the spins started along c. All the others leave it out.", "In our tests on oxides, the gap in r²SCAN with a U missed measured ones by 0.5 eV on average, and was about as often too wide as too narrow."], "caution": "Some of these results are doubtful; see the notes after them.", "structure": {"cell": {"a": 5.584, "c": 6.874}, "sites": [["Sr", "1a", 0, 0, 0], ["Sr", "2d", "1/3", "2/3", 0.3217], ["Fe", "2d", "1/3", "2/3", 0.8499], ["Te", "1b", 0, 0, 0.5], ["O", "3e", 0.5, 0, 0], ["O", "6i", 0.1622, 0.8378, 0.6605]], "relaxed_in": "r²SCAN+U (U = 2.5 eV on Fe)", "starting_structure": "a calculated one from the Materials Project"}, "values": {"magnetic_order": "antiferromagnetic", "kind_of_order_is_decided_in_this_method": true, "net_moment_μB_per_formula_unit": 0.0, "site_moments_μB": {"Fe": [3.83, -3.83], "O2": [0.03, -0.03]}, "with_spin_orbit": {"sizes_of_spin_moments_μB": {"Fe": 3.83}}, "without_it_on_the_same_k_points": {"sizes_of_spin_moments_μB": {"Fe": 3.83}}, "list_of_orders": [{"order": "the ground state's order (spins opposed in all of the Fe–Fe pairs at 3.86 Å and all at 5.76 Å)", "energy_meV_per_magnetic_atom": -257}, {"order": "spins opposed in all of the Fe–Fe pairs at 3.86 Å and none at 5.76 Å", "energy_meV_per_magnetic_atom": -244}, {"order": "spins opposed in 2/3 of the Fe–Fe pairs at 3.86 Å and 2/3 at 5.76 Å", "energy_meV_per_magnetic_atom": -188}, {"order": "spins opposed in 2/3 of the Fe–Fe pairs at 3.86 Å and 1/3 at 5.76 Å", "energy_meV_per_magnetic_atom": -182}, {"order": "parallel spins", "energy_meV_per_magnetic_atom": 0}]}, "ground_state": {"method": "r²SCAN+U", "program": "dft", "energy_above_hull_meV_per_atom": 0}, "notes_on_the_results": {"notes": ["By their coarse meshes of k-points, the list's energies can be several meV off.", "Spins are opposed in all of the Fe–Fe pairs at 3.83 Å. The spins form alternating (001) layers, 2.1 to 4.8 Å apart. The pairs that O bridges at over 140° are Fe–O–Fe at 3.83 Å (180°), all opposed.", "This is the lowest state found from nine collinear starts. The list's distances and energies, per Fe, are from rougher runs with fewer k-points, on the structure relaxed from parallel spins. With the two compared states relaxed and with the full k-points, this state lies 263 meV per Fe below parallel spins. The list leaves out further states, from −109 up."]}}